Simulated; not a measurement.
{"material": "amorphous Ti₀.₈Pr₀.₂O₁.₉ on GaN", "family": "amorphous insulators on GaN and silicon carbide", "design": {"channel": "GaN", "host": "Ti", "guest": "Pr", "share": 0.2, "nitrogen": 0}, "what": "one periodic stack of amorphous Ti₀.₈Pr₀.₂O₁.₉ and GaN(0001), with two interfaces", "formula": "Ga120Pr8Ti32H18N120O85", "method": "Quenched from the melt with the learned potential PET-MAD, and partly relaxed in r²SCAN (our DFT code) with the channel's inner planes held. The barriers use this stack's line-up, HSE06 edges for the channel, and dielectric-dependent PBE0 edges for the vibrating glass. The channel is two mirrored halves, whose backs are capped with hydrogen and face each other across a gap.", "check_against_measurements": {"summary": "Barriers for holes were compared with 18 photoemission values from three groups, mostly of simple oxides on GaN. A change of insulator within one group's values was 0.63 eV off, against 1.03 eV for predicting no change, but among the metal oxides alone it was hardly better than predicting no change. Barriers for electrons failed the same check (1.6 eV off, no better than no change), and oxynitrides, the interface's own dipole and the other properties are unchecked.", "properties": {"barrier for holes": {"bar": "missed, with an error in a change of 0.63 eV, where 0.5 was allowed and predicting no change gives 1.03", "least_change_taken_as_resolved": "0.65 eV"}}, "failed": {"barrier for electrons": "an error in a change of 1.63 eV, against a bar of 0.50 and 1.60 for predicting no change"}}, "known_limit": "Against 12 measured cases on GaN and SiC, ten of this method's conduction edges were within about 0.8 eV, as often high as low. MgO's was about 3 eV too low, and that of an oxide of Al and Ti 1.5 eV too high. So a change in the barrier for electrons between insulators was no better than predicting none. Where our DFT code holds a lanthanide's 4f shell in the core, it uses pslibrary's PAW files with an added f projector. That projector was set by agreement with VASP, so a repeat in VASP isn't wholly independent.", "caveats": ["The learned potential treated Pr as La. DFT has Pr with its 4f shell in the core, so the edges leave out any 4f levels.", "By our own rule, a cell is partly crystallised if its cations' strongest Bragg peak is over half a perfect crystal's. Glassy ones have 0.15 to 0.4 of it, and some lie between.", "The hybrid's gaps of these glasses can miss those of real films by about 2 eV either way. Silica's is 9.9 eV against a measured 8.9 (Afanas'ev and Stesmans, 2000), and MgO's barriers on GaN are 2.3 eV for holes and 0.1 for electrons, against a measured 1.2 and 2.8 (Supardan and colleagues, 2019)."], "against_photoemission": "This very pair wasn't compared. In the check's TiO₂ on GaN, the insulator's conduction edge over the channel's valence edge is 0.53 eV above one group's measured value, and the barrier for holes is 0.34 eV above one group's measured value. This design may miss by another amount.", "quench_ps": 13.8, "partly_crystallised": false, "strongest_bragg_peak_of_the_cations": 0.185, "barriers_ev": {"electrons": 0.702, "holes": 0.836}, "r2scan_gap_at_one_k_point_ev": 1.896, "largest_force_left_ev_angstrom": 0.084, "structure_from_learned_potential": {"lattice_angstrom": [[9.567, 5.524, 0.0], [-9.567, 5.524, 0.0], [0.0, 0.0, 47.172]], "sites_fractional": [["Ga", 0.9959, 0.495, 0.5969], ["Ga", 0.1608, 0.8369, 0.596], ["Ga", 0.9932, 0.0002, 0.5937], ["Ga", 0.1676, 0.3303, 0.5961], ["Ga", 0.3373, 0.6694, 0.5965], ["Ga", 0.3344, 0.1667, 0.593], ["Ga", 0.4989, 0.498, 0.5941], ["Ga", 0.6663, 0.8371, 0.5943], ["Ga", 0.4976, 0.0024, 0.5958], ["Ga", 0.6668, 0.3345, 0.5932], ["Ga", 0.8309, 0.6709, 0.5949], ["Ga", 0.8293, 0.1665, 0.5931], ["N", 0.1652, 0.6671, 0.5846], ["N", 0.3293, 0.997, 0.5812], ["N", 0.1647, 0.1643, 0.5814], ["N", 0.3318, 0.5003, 0.5821], ["N", 0.4979, 0.8362, 0.5818], ["N", 0.5008, 0.3341, 0.5798], ["N", 0.6633, 0.6686, 0.5811], ["N", 0.8298, 0.0013, 0.5798], ["N", 0.663, 0.1662, 0.5802], ["N", 0.8348, 0.504, 0.5821], ["N", 0.9955, 0.8343, 0.5806], ["N", 0.0017, 0.3325, 0.5817], ["Ga", 0.1665, 0.6668, 0.5412], ["Ga", 0.3329, 0.9991, 0.5399], ["Ga", 0.1663, 0.1665, 0.5398], ["Ga", 0.333, 0.5001, 0.5403], ["Ga", 0.4996, 0.8339, 0.5402], ["Ga", 0.5004, 0.3336, 0.539], ["Ga", 0.6664, 0.667, 0.5398], ["Ga", 0.8328, 1.0, 0.5391], ["Ga", 0.6657, 0.166, 0.5393], ["Ga", 0.8341, 0.5009, 0.5401], ["Ga", 0.9995, 0.8333, 0.5396], ["Ga", 0.0008, 0.3335, 0.5401], ["N", 0.0, 0.5, 0.5262], ["N", 0.1667, 0.8333, 0.5262], ["N", 0.0, 0.0, 0.5262], ["N", 0.1667, 0.3333, 0.5262], ["N", 0.3333, 0.6667, 0.5262], ["N", 0.3333, 0.1667, 0.5262], ["N", 0.5, 0.5, 0.5262], ["N", 0.6667, 0.8333, 0.5262], ["N", 0.5, 0.0, 0.5262], ["N", 0.6667, 0.3333, 0.5262], ["N", 0.8333, 0.6667, 0.5262], ["N", 0.8333, 0.1667, 0.5262], ["Ga", 0.0, 0.5, 0.4847], ["Ga", 0.1667, 0.8333, 0.4847], ["Ga", 0.0, 0.0, 0.4847], ["Ga", 0.1667, 0.3333, 0.4847], ["Ga", 0.3333, 0.6667, 0.4847], ["Ga", 0.3333, 0.1667, 0.4847], ["Ga", 0.5, 0.5, 0.4847], ["Ga", 0.6667, 0.8333, 0.4847], ["Ga", 0.5, 0.0, 0.4847], ["Ga", 0.6667, 0.3333, 0.4847], ["Ga", 0.8333, 0.6667, 0.4847], ["Ga", 0.8333, 0.1667, 0.4847], ["N", 0.1667, 0.6667, 0.4711], ["N", 0.3333, 1.0, 0.4711], ["N", 0.1667, 0.1667, 0.4711], ["N", 0.3333, 0.5, 0.4711], ["N", 0.5, 0.8333, 0.4711], ["N", 0.5, 0.3333, 0.4711], ["N", 0.6667, 0.6667, 0.4711], ["N", 0.8333, 1.0, 0.4711], ["N", 0.6667, 0.1667, 0.4711], ["N", 0.8333, 0.5, 0.4711], ["N", 0.0, 0.8333, 0.4711], ["N", 1.0, 0.3333, 0.4711], ["Ga", 0.1667, 0.6667, 0.4296], ["Ga", 0.3333, 1.0, 0.4296], ["Ga", 0.1667, 0.1667, 0.4296], ["Ga", 0.3333, 0.5, 0.4296], ["Ga", 0.5, 0.8333, 0.4296], ["Ga", 0.5, 0.3333, 0.4296], ["Ga", 0.6667, 0.6667, 0.4296], ["Ga", 0.8333, 1.0, 0.4296], ["Ga", 0.6667, 0.1667, 0.4296], ["Ga", 0.8333, 0.5, 0.4296], ["Ga", 0.0, 0.8333, 0.4296], ["Ga", 1.0, 0.3333, 0.4296], ["N", 0.0, 0.5, 0.416], ["N", 0.1667, 0.8333, 0.416], ["N", 0.0, 0.0, 0.416], ["N", 0.1667, 0.3333, 0.416], ["N", 0.3333, 0.6667, 0.416], ["N", 0.3333, 0.1667, 0.416], ["N", 0.5, 0.5, 0.416], ["N", 0.6667, 0.8333, 0.416], ["N", 0.5, 0.0, 0.416], ["N", 0.6667, 0.3333, 0.416], ["N", 0.8333, 0.6667, 0.416], ["N", 0.8333, 0.1667, 0.416], ["Ga", 0.0, 0.5, 0.3746], ["Ga", 0.1667, 0.8333, 0.3746], ["Ga", 0.0, 0.0, 0.3746], ["Ga", 0.1667, 0.3333, 0.3746], ["Ga", 0.3333, 0.6667, 0.3746], ["Ga", 0.3333, 0.1667, 0.3746], ["Ga", 0.5, 0.5, 0.3746], ["Ga", 0.6667, 0.8333, 0.3746], ["Ga", 0.5, 0.0, 0.3746], ["Ga", 0.6667, 0.3333, 0.3746], ["Ga", 0.8333, 0.6667, 0.3746], ["Ga", 0.8333, 0.1667, 0.3746], ["N", 0.1667, 0.6667, 0.361], ["N", 0.3333, 1.0, 0.361], ["N", 0.1667, 0.1667, 0.361], ["N", 0.3333, 0.5, 0.361], ["N", 0.5, 0.8333, 0.361], ["N", 0.5, 0.3333, 0.361], ["N", 0.6667, 0.6667, 0.361], ["N", 0.8333, 1.0, 0.361], ["N", 0.6667, 0.1667, 0.361], ["N", 0.8333, 0.5, 0.361], ["N", 0.0, 0.8333, 0.361], ["N", 1.0, 0.3333, 0.361], ["H", 0.3333, 1.0, 0.3394], ["H", 0.1667, 0.1667, 0.3394], ["H", 0.3333, 0.5, 0.3394], ["H", 0.5, 0.8333, 0.3394], ["H", 0.6667, 0.6667, 0.3394], ["H", 0.6667, 0.1667, 0.3394], ["H", 0.8333, 0.5, 0.3394], ["H", 0.0, 0.8333, 0.3394], ["H", 1.0, 0.3333, 0.3394], ["Ga", 0.0056, 0.5078, 0.9984], ["Ga", 0.1696, 0.8365, 1.0], ["Ga", 0.0029, 0.0028, 0.9994], ["Ga", 0.1705, 0.3396, 0.9988], ["Ga", 0.3369, 0.6693, 0.0033], ["Ga", 0.3363, 0.1687, 0.0007], ["Ga", 0.4995, 0.4993, 0.0016], ["Ga", 0.6671, 0.833, 0.0023], ["Ga", 0.5016, 0.0033, 0.0013], ["Ga", 0.6664, 0.3364, 0.0003], ["Ga", 0.8337, 0.6692, 0.0014], ["Ga", 0.8308, 0.1659, 0.9989], ["N", 0.1698, 0.6711, 0.0141], ["N", 0.335, 0.0013, 0.0142], ["N", 0.1684, 0.1708, 0.0124], ["N", 0.3335, 0.4997, 0.0151], ["N", 0.5036, 0.8389, 0.0146], ["N", 0.5006, 0.3342, 0.0148], ["N", 0.6645, 0.6659, 0.0146], ["N", 0.8359, 0.0027, 0.0136], ["N", 0.6682, 0.1702, 0.0132], ["N", 0.8361, 0.5021, 0.0128], ["N", 0.004, 0.8371, 0.0136], ["N", 0.9991, 0.3352, 0.0113], ["Ga", 0.1665, 0.6672, 0.0553], ["Ga", 0.3333, 0.9999, 0.0553], ["Ga", 0.1669, 0.1675, 0.0545], ["Ga", 0.3331, 0.499, 0.0557], ["Ga", 0.5007, 0.8344, 0.0558], ["Ga", 0.5001, 0.3333, 0.0556], ["Ga", 0.6661, 0.6662, 0.0557], ["Ga", 0.8344, 0.001, 0.055], ["Ga", 0.6673, 0.1674, 0.055], ["Ga", 0.834, 0.5001, 0.0546], ["Ga", 0.0011, 0.8344, 0.055], ["Ga", 0.0, 0.3338, 0.054], ["N", 0.0, 0.5, 0.0686], ["N", 0.1667, 0.8333, 0.0686], ["N", 0.0, 0.0, 0.0686], ["N", 0.1667, 0.3333, 0.0686], ["N", 0.3333, 0.6667, 0.0686], ["N", 0.3333, 0.1667, 0.0686], ["N", 0.5, 0.5, 0.0686], ["N", 0.6667, 0.8333, 0.0686], ["N", 0.5, 0.0, 0.0686], ["N", 0.6667, 0.3333, 0.0686], ["N", 0.8333, 0.6667, 0.0686], ["N", 0.8333, 0.1667, 0.0686], ["Ga", 0.0, 0.5, 0.1101], ["Ga", 0.1667, 0.8333, 0.1101], ["Ga", 0.0, 0.0, 0.1101], ["Ga", 0.1667, 0.3333, 0.1101], ["Ga", 0.3333, 0.6667, 0.1101], ["Ga", 0.3333, 0.1667, 0.1101], ["Ga", 0.5, 0.5, 0.1101], ["Ga", 0.6667, 0.8333, 0.1101], ["Ga", 0.5, 0.0, 0.1101], ["Ga", 0.6667, 0.3333, 0.1101], ["Ga", 0.8333, 0.6667, 0.1101], ["Ga", 0.8333, 0.1667, 0.1101], ["N", 0.1667, 0.6667, 0.1237], ["N", 0.3333, 1.0, 0.1237], ["N", 0.1667, 0.1667, 0.1237], ["N", 0.3333, 0.5, 0.1237], ["N", 0.5, 0.8333, 0.1237], ["N", 0.5, 0.3333, 0.1237], ["N", 0.6667, 0.6667, 0.1237], ["N", 0.8333, 1.0, 0.1237], ["N", 0.6667, 0.1667, 0.1237], ["N", 0.8333, 0.5, 0.1237], ["N", 0.0, 0.8333, 0.1237], ["N", 1.0, 0.3333, 0.1237], ["Ga", 0.1667, 0.6667, 0.1652], ["Ga", 0.3333, 1.0, 0.1652], ["Ga", 0.1667, 0.1667, 0.1652], ["Ga", 0.3333, 0.5, 0.1652], ["Ga", 0.5, 0.8333, 0.1652], ["Ga", 0.5, 0.3333, 0.1652], ["Ga", 0.6667, 0.6667, 0.1652], ["Ga", 0.8333, 1.0, 0.1652], ["Ga", 0.6667, 0.1667, 0.1652], ["Ga", 0.8333, 0.5, 0.1652], ["Ga", 0.0, 0.8333, 0.1652], ["Ga", 1.0, 0.3333, 0.1652], ["N", 0.0, 0.5, 0.1787], ["N", 0.1667, 0.8333, 0.1787], ["N", 0.0, 0.0, 0.1787], ["N", 0.1667, 0.3333, 0.1787], ["N", 0.3333, 0.6667, 0.1787], ["N", 0.3333, 0.1667, 0.1787], ["N", 0.5, 0.5, 0.1787], ["N", 0.6667, 0.8333, 0.1787], ["N", 0.5, 0.0, 0.1787], ["N", 0.6667, 0.3333, 0.1787], ["N", 0.8333, 0.6667, 0.1787], ["N", 0.8333, 0.1667, 0.1787], ["Ga", 0.0, 0.5, 0.2202], ["Ga", 0.1667, 0.8333, 0.2202], ["Ga", 0.0, 0.0, 0.2202], ["Ga", 0.1667, 0.3333, 0.2202], ["Ga", 0.3333, 0.6667, 0.2202], ["Ga", 0.3333, 0.1667, 0.2202], ["Ga", 0.5, 0.5, 0.2202], ["Ga", 0.6667, 0.8333, 0.2202], ["Ga", 0.5, 0.0, 0.2202], ["Ga", 0.6667, 0.3333, 0.2202], ["Ga", 0.8333, 0.6667, 0.2202], ["Ga", 0.8333, 0.1667, 0.2202], ["N", 0.1667, 0.6667, 0.2338], ["N", 0.3333, 1.0, 0.2338], ["N", 0.1667, 0.1667, 0.2338], ["N", 0.3333, 0.5, 0.2338], ["N", 0.5, 0.8333, 0.2338], ["N", 0.5, 0.3333, 0.2338], ["N", 0.6667, 0.6667, 0.2338], ["N", 0.8333, 1.0, 0.2338], ["N", 0.6667, 0.1667, 0.2338], ["N", 0.8333, 0.5, 0.2338], ["N", 0.0, 0.8333, 0.2338], ["N", 1.0, 0.3333, 0.2338], ["H", 0.3333, 1.0, 0.2554], ["H", 0.1667, 0.1667, 0.2554], ["H", 0.3333, 0.5, 0.2554], ["H", 0.5, 0.8333, 0.2554], ["H", 0.6667, 0.6667, 0.2554], ["H", 0.6667, 0.1667, 0.2554], ["H", 0.8333, 0.5, 0.2554], ["H", 0.0, 0.8333, 0.2554], ["H", 1.0, 0.3333, 0.2554], ["Ti", 0.5237, 0.1819, 0.6527], ["O", 0.4204, 0.1683, 0.9132], ["Ti", 0.807, 0.609, 0.8948], ["O", 0.9017, 0.0837, 0.7641], ["Ti", 0.8278, 0.3024, 0.6589], ["O", 0.3893, 0.8583, 0.7434], ["O", 0.127, 0.7194, 0.7288], ["Pr", 0.9498, 0.2668, 0.7272], ["O", 0.6726, 0.8433, 0.9624], ["O", 0.2382, 0.5899, 0.9169], ["O", 0.6652, 0.2097, 0.6786], ["O", 0.2495, 0.4209, 0.8202], ["Ti", 0.5058, 0.5554, 0.885], ["Ti", 0.8466, 0.8448, 0.9429], ["Ti", 0.2674, 0.6553, 0.7399], ["Ti", 0.1391, 0.68, 0.9333], ["Ti", 0.6609, 0.9764, 0.9414], ["O", 0.1847, 0.3663, 0.9593], ["Ti", 0.3822, 0.7428, 0.895], ["O", 0.8791, 0.9606, 0.8661], ["O", 0.9805, 0.4533, 0.6355], ["O", 0.6179, 0.8767, 0.794], ["O", 0.8007, 0.1403, 0.9592], ["O", 0.7277, 0.5015, 0.6821], ["O", 0.9926, 0.0041, 0.9597], ["O", 0.4558, 0.3865, 0.7325], ["O", 0.6762, 0.3208, 0.6325], ["O", 0.0627, 0.0549, 0.8233], ["O", 0.6976, 0.1455, 0.7876], ["O", 0.157, 0.0762, 0.6716], ["O", 0.6393, 0.3416, 0.9617], ["O", 0.0185, 0.6507, 0.9057], ["Ti", 0.385, 0.0939, 0.8254], ["O", 0.3668, 0.6601, 0.9655], ["Ti", 0.3304, 0.2285, 0.8879], ["O", 0.734, 0.8203, 0.74], ["O", 0.833, 0.7419, 0.7921], ["O", 0.1641, 0.2812, 0.7447], ["Ti", 0.455, 0.2229, 0.7193], ["O", 0.1965, 0.8558, 0.9602], ["Pr", 0.6246, 0.5858, 0.7617], ["O", 0.1735, 0.4926, 0.717], ["O", 0.4904, 0.6542, 0.916], ["Ti", 0.7204, 0.3081, 0.769], ["O", 0.5187, 0.4832, 0.6326], ["O", 0.3675, 0.1917, 0.6315], ["O", 0.2546, 0.7232, 0.8673], ["O", 0.0782, 0.6334, 0.8245], ["O", 0.878, 0.9333, 0.6843], ["O", 0.3058, 0.1076, 0.7411], ["Ti", 0.0666, 0.0117, 0.8582], ["Ti", 0.5157, 0.3481, 0.9394], ["O", 0.8671, 0.5625, 0.8635], ["Ti", 0.5081, 0.9403, 0.7089], ["O", 0.9362, 0.444, 0.6903], ["O", 0.4015, 0.5915, 0.7456], ["O", 0.4852, 0.0235, 0.6347], ["Pr", 0.3035, 0.6596, 0.819], ["Ti", 0.3575, 0.0045, 0.9412], ["O", 0.504, 0.9998, 0.96], ["O", 0.3566, 0.1561, 0.9621], ["O", 0.4263, 0.3823, 0.861], ["O", 0.9101, 0.2013, 0.678], ["Ti", 0.7224, 0.9623, 0.7604], ["Pr", 0.7372, 0.7883, 0.8278], ["O", 0.6147, 0.2632, 0.737], ["O", 0.8077, 0.1556, 0.632], ["O", 0.3686, 0.3852, 0.9124], ["Ti", 0.8918, 0.5817, 0.7], ["O", 0.1411, 0.1455, 0.8916], ["Ti", 0.522, 0.772, 0.6617], ["O", 0.528, 0.5642, 0.809], ["Ti", 0.8813, 0.831, 0.7167], ["Pr", 0.9795, 0.6463, 0.7784], ["O", 0.6591, 0.9755, 0.8466], ["Ti", 0.7579, 0.0175, 0.8812], ["Ti", 0.3915, 0.3963, 0.8217], ["O", 0.4003, 0.7569, 0.6925], ["O", 0.1933, 0.3239, 0.6351], ["Ti", 0.3065, 0.4194, 0.7259], ["O", 0.0362, 0.9297, 0.7341], ["O", 0.2852, 0.3785, 0.6868], ["O", 0.8177, 0.6908, 0.6341], ["O", 0.4751, 0.4707, 0.9622], ["O", 0.6399, 0.9512, 0.6788], ["O", 0.5736, 0.9286, 0.9046], ["O", 0.8088, 0.9785, 0.9199], ["Ti", 0.3492, 0.5274, 0.9424], ["O", 0.5607, 0.1703, 0.8324], ["O", 0.5923, 0.6691, 0.6766], ["Ti", 0.2425, 0.9072, 0.7397], ["O", 0.9522, 0.9952, 0.6327], ["O", 0.716, 0.4501, 0.7848], ["O", 0.2904, 0.0945, 0.8581], ["O", 0.367, 0.6716, 0.6362], ["O", 0.4418, 0.2579, 0.6805], ["O", 0.4433, 0.6554, 0.8645], ["Ti", 0.8145, 0.0213, 0.6585], ["Ti", 0.0601, 0.6823, 0.8601], ["O", 0.643, 0.4735, 0.9122], ["O", 0.6847, 0.6508, 0.8721], ["O", 0.8634, 0.1921, 0.8894], ["O", 0.1959, 0.6159, 0.7742], ["O", 0.6719, 0.038, 0.7321], ["O", 0.8346, 0.6384, 0.7322], ["O", 0.1241, 0.8654, 0.6333], ["O", 0.9655, 0.76, 0.6858], ["O", 0.4101, 0.0245, 0.7033], ["O", 0.667, 0.8617, 0.6333], ["Pr", 0.1782, 0.5001, 0.6654], ["O", 0.3975, 0.9322, 0.8146], ["Ti", 0.024, 0.9069, 0.6566], ["Ti", 0.5931, 0.022, 0.8154], ["Ti", 0.6642, 0.5796, 0.6554], ["O", 0.8983, 0.4028, 0.7568], ["O", 0.3598, 0.2259, 0.8043], ["O", 0.054, 0.8405, 0.8568], ["Ti", 0.2811, 0.2476, 0.6593], ["Pr", 0.0123, 0.2051, 0.9266], ["O", 0.0396, 0.5572, 0.9607], ["Pr", 0.123, 0.0899, 0.7743], ["O", 0.8828, 0.7843, 0.9107], ["O", 0.824, 0.7028, 0.9642], ["O", 0.1802, 0.8913, 0.7748], ["O", 0.3134, 0.854, 0.9162]]}, "structure_after_r2scan": {"lattice_angstrom": [[9.567, 5.524, 0.0], [-9.567, 5.524, 0.0], [0.0, 0.0, 47.172]], "sites_fractional": [["Ga", 0.0002, 0.4982, 0.5962], ["Ga", 0.1623, 0.8395, 0.5971], ["Ga", 0.996, 0.0004, 0.5949], ["Ga", 0.1688, 0.3329, 0.5957], ["Ga", 0.341, 0.6719, 0.5959], ["Ga", 0.3385, 0.1673, 0.594], ["Ga", 0.4972, 0.4969, 0.5946], ["Ga", 0.6692, 0.8383, 0.5942], ["Ga", 0.5009, 0.0038, 0.5954], ["Ga", 0.6689, 0.3348, 0.5943], ["Ga", 0.8274, 0.6654, 0.5951], ["Ga", 0.8319, 0.1674, 0.5932], ["N", 0.1688, 0.6712, 0.5844], ["N", 0.3312, 0.9977, 0.5813], ["N", 0.1677, 0.1652, 0.5821], ["N", 0.3328, 0.5017, 0.5815], ["N", 0.5019, 0.8382, 0.5814], ["N", 0.5032, 0.335, 0.5802], ["N", 0.6619, 0.6672, 0.5813], ["N", 0.8341, 0.0026, 0.5801], ["N", 0.6664, 0.1681, 0.5803], ["N", 0.8365, 0.5028, 0.5817], ["N", 0.9941, 0.8323, 0.5817], ["N", 0.0031, 0.3336, 0.5814], ["Ga", 0.1671, 0.6677, 0.5413], ["Ga", 0.333, 0.9993, 0.5401], ["Ga", 0.1667, 0.1666, 0.5403], ["Ga", 0.3333, 0.5003, 0.5402], ["Ga", 0.5002, 0.8342, 0.5401], ["Ga", 0.5008, 0.3337, 0.5395], ["Ga", 0.6659, 0.6666, 0.54], ["Ga", 0.8335, 0.0003, 0.5393], ["Ga", 0.6662, 0.1666, 0.5395], ["Ga", 0.8339, 0.5004, 0.5402], ["Ga", 0.9992, 0.8331, 0.5402], ["Ga", 0.0009, 0.3336, 0.5401], ["N", 0.0, 0.5, 0.5262], ["N", 0.1667, 0.8333, 0.5262], ["N", 0.0, 0.0, 0.5262], ["N", 0.1667, 0.3333, 0.5262], ["N", 0.3333, 0.6667, 0.5262], ["N", 0.3333, 0.1667, 0.5262], ["N", 0.5, 0.5, 0.5262], ["N", 0.6667, 0.8333, 0.5262], ["N", 0.5, 0.0, 0.5262], ["N", 0.6667, 0.3333, 0.5262], ["N", 0.8333, 0.6667, 0.5262], ["N", 0.8333, 0.1667, 0.5262], ["Ga", 0.0, 0.5, 0.4847], ["Ga", 0.1667, 0.8333, 0.4847], ["Ga", 0.0, 0.0, 0.4847], ["Ga", 0.1667, 0.3333, 0.4847], ["Ga", 0.3333, 0.6667, 0.4847], ["Ga", 0.3333, 0.1667, 0.4847], ["Ga", 0.5, 0.5, 0.4847], ["Ga", 0.6667, 0.8333, 0.4847], ["Ga", 0.5, 0.0, 0.4847], ["Ga", 0.6667, 0.3333, 0.4847], ["Ga", 0.8333, 0.6667, 0.4847], ["Ga", 0.8333, 0.1667, 0.4847], ["N", 0.1667, 0.6667, 0.4711], ["N", 0.3333, 1.0, 0.4711], ["N", 0.1667, 0.1667, 0.4711], ["N", 0.3333, 0.5, 0.4711], ["N", 0.5, 0.8333, 0.4711], ["N", 0.5, 0.3333, 0.4711], ["N", 0.6667, 0.6667, 0.4711], ["N", 0.8333, 1.0, 0.4711], ["N", 0.6667, 0.1667, 0.4711], ["N", 0.8333, 0.5, 0.4711], ["N", 0.0, 0.8333, 0.4711], ["N", 1.0, 0.3333, 0.4711], ["Ga", 0.1667, 0.6667, 0.4296], ["Ga", 0.3333, 1.0, 0.4296], ["Ga", 0.1667, 0.1667, 0.4296], ["Ga", 0.3333, 0.5, 0.4296], ["Ga", 0.5, 0.8333, 0.4296], ["Ga", 0.5, 0.3333, 0.4296], ["Ga", 0.6667, 0.6667, 0.4296], ["Ga", 0.8333, 1.0, 0.4296], ["Ga", 0.6667, 0.1667, 0.4296], ["Ga", 0.8333, 0.5, 0.4296], ["Ga", 0.0, 0.8333, 0.4296], ["Ga", 1.0, 0.3333, 0.4296], ["N", 0.0, 0.5, 0.416], ["N", 0.1667, 0.8333, 0.416], ["N", 0.0, 0.0, 0.416], ["N", 0.1667, 0.3333, 0.416], ["N", 0.3333, 0.6667, 0.416], ["N", 0.3333, 0.1667, 0.416], ["N", 0.5, 0.5, 0.416], ["N", 0.6667, 0.8333, 0.416], ["N", 0.5, 0.0, 0.416], ["N", 0.6667, 0.3333, 0.416], ["N", 0.8333, 0.6667, 0.416], ["N", 0.8333, 0.1667, 0.416], ["Ga", 0.0, 0.5, 0.3746], ["Ga", 0.1667, 0.8333, 0.3746], ["Ga", 0.0, 0.0, 0.3746], ["Ga", 0.1667, 0.3333, 0.3746], ["Ga", 0.3333, 0.6667, 0.3746], ["Ga", 0.3333, 0.1667, 0.3746], ["Ga", 0.5, 0.5, 0.3746], ["Ga", 0.6667, 0.8333, 0.3746], ["Ga", 0.5, 0.0, 0.3746], ["Ga", 0.6667, 0.3333, 0.3746], ["Ga", 0.8333, 0.6667, 0.3746], ["Ga", 0.8333, 0.1667, 0.3746], ["N", 0.1667, 0.6667, 0.361], ["N", 0.3333, 1.0, 0.361], ["N", 0.1667, 0.1667, 0.361], ["N", 0.3333, 0.5, 0.361], ["N", 0.5, 0.8333, 0.361], ["N", 0.5, 0.3333, 0.361], ["N", 0.6667, 0.6667, 0.361], ["N", 0.8333, 1.0, 0.361], ["N", 0.6667, 0.1667, 0.361], ["N", 0.8333, 0.5, 0.361], ["N", 0.0, 0.8333, 0.361], ["N", 1.0, 0.3333, 0.361], ["H", 0.3333, 1.0, 0.3394], ["H", 0.1667, 0.1667, 0.3394], ["H", 0.3333, 0.5, 0.3394], ["H", 0.5, 0.8333, 0.3394], ["H", 0.6667, 0.6667, 0.3394], ["H", 0.6667, 0.1667, 0.3394], ["H", 0.8333, 0.5, 0.3394], ["H", 0.0, 0.8333, 0.3394], ["H", 1.0, 0.3333, 0.3394], ["Ga", 0.0043, 0.5046, 0.9982], ["Ga", 0.1691, 0.8337, 0.9996], ["Ga", 0.0018, 0.9991, 0.9988], ["Ga", 0.1682, 0.3359, 0.9984], ["Ga", 0.3355, 0.6659, 0.0026], ["Ga", 0.3356, 0.1657, 0.9996], ["Ga", 0.4976, 0.4955, 0.0009], ["Ga", 0.6665, 0.8304, 0.0019], ["Ga", 0.5015, 0.0006, 0.0002], ["Ga", 0.6655, 0.3342, 0.9992], ["Ga", 0.8325, 0.6659, 0.0013], ["Ga", 0.8309, 0.1632, 0.9978], ["N", 0.1692, 0.6687, 0.014], ["N", 0.3353, 0.9992, 0.0136], ["N", 0.1676, 0.1675, 0.012], ["N", 0.3322, 0.4967, 0.0146], ["N", 0.5025, 0.8359, 0.0141], ["N", 0.4998, 0.3313, 0.0143], ["N", 0.6628, 0.6629, 0.0143], ["N", 0.8353, 0.9999, 0.0132], ["N", 0.668, 0.1679, 0.0125], ["N", 0.8347, 0.4989, 0.0127], ["N", 0.0033, 0.8343, 0.0133], ["N", 0.9981, 0.3324, 0.0113], ["Ga", 0.1664, 0.667, 0.0551], ["Ga", 0.3335, 0.9999, 0.0549], ["Ga", 0.1669, 0.1671, 0.0542], ["Ga", 0.3329, 0.4987, 0.0554], ["Ga", 0.5004, 0.8342, 0.0554], ["Ga", 0.5, 0.3329, 0.0552], ["Ga", 0.6657, 0.6658, 0.0555], ["Ga", 0.8343, 0.0008, 0.0547], ["Ga", 0.6672, 0.1672, 0.0545], ["Ga", 0.8336, 0.4994, 0.0545], ["Ga", 0.001, 0.8341, 0.0548], ["Ga", 0.9997, 0.3332, 0.0538], ["N", 0.0, 0.5, 0.0686], ["N", 0.1667, 0.8333, 0.0686], ["N", 0.0, 0.0, 0.0686], ["N", 0.1667, 0.3333, 0.0686], ["N", 0.3333, 0.6667, 0.0686], ["N", 0.3333, 0.1667, 0.0686], ["N", 0.5, 0.5, 0.0686], ["N", 0.6667, 0.8333, 0.0686], ["N", 0.5, 0.0, 0.0686], ["N", 0.6667, 0.3333, 0.0686], ["N", 0.8333, 0.6667, 0.0686], ["N", 0.8333, 0.1667, 0.0686], ["Ga", 0.0, 0.5, 0.1101], ["Ga", 0.1667, 0.8333, 0.1101], ["Ga", 0.0, 0.0, 0.1101], ["Ga", 0.1667, 0.3333, 0.1101], ["Ga", 0.3333, 0.6667, 0.1101], ["Ga", 0.3333, 0.1667, 0.1101], ["Ga", 0.5, 0.5, 0.1101], ["Ga", 0.6667, 0.8333, 0.1101], ["Ga", 0.5, 0.0, 0.1101], ["Ga", 0.6667, 0.3333, 0.1101], ["Ga", 0.8333, 0.6667, 0.1101], ["Ga", 0.8333, 0.1667, 0.1101], ["N", 0.1667, 0.6667, 0.1237], ["N", 0.3333, 1.0, 0.1237], ["N", 0.1667, 0.1667, 0.1237], ["N", 0.3333, 0.5, 0.1237], ["N", 0.5, 0.8333, 0.1237], ["N", 0.5, 0.3333, 0.1237], ["N", 0.6667, 0.6667, 0.1237], ["N", 0.8333, 1.0, 0.1237], ["N", 0.6667, 0.1667, 0.1237], ["N", 0.8333, 0.5, 0.1237], ["N", 0.0, 0.8333, 0.1237], ["N", 1.0, 0.3333, 0.1237], ["Ga", 0.1667, 0.6667, 0.1652], ["Ga", 0.3333, 1.0, 0.1652], ["Ga", 0.1667, 0.1667, 0.1652], ["Ga", 0.3333, 0.5, 0.1652], ["Ga", 0.5, 0.8333, 0.1652], ["Ga", 0.5, 0.3333, 0.1652], ["Ga", 0.6667, 0.6667, 0.1652], ["Ga", 0.8333, 1.0, 0.1652], ["Ga", 0.6667, 0.1667, 0.1652], ["Ga", 0.8333, 0.5, 0.1652], ["Ga", 0.0, 0.8333, 0.1652], ["Ga", 1.0, 0.3333, 0.1652], ["N", 0.0, 0.5, 0.1787], ["N", 0.1667, 0.8333, 0.1787], ["N", 0.0, 0.0, 0.1787], ["N", 0.1667, 0.3333, 0.1787], ["N", 0.3333, 0.6667, 0.1787], ["N", 0.3333, 0.1667, 0.1787], ["N", 0.5, 0.5, 0.1787], ["N", 0.6667, 0.8333, 0.1787], ["N", 0.5, 0.0, 0.1787], ["N", 0.6667, 0.3333, 0.1787], ["N", 0.8333, 0.6667, 0.1787], ["N", 0.8333, 0.1667, 0.1787], ["Ga", 0.0, 0.5, 0.2202], ["Ga", 0.1667, 0.8333, 0.2202], ["Ga", 0.0, 0.0, 0.2202], ["Ga", 0.1667, 0.3333, 0.2202], ["Ga", 0.3333, 0.6667, 0.2202], ["Ga", 0.3333, 0.1667, 0.2202], ["Ga", 0.5, 0.5, 0.2202], ["Ga", 0.6667, 0.8333, 0.2202], ["Ga", 0.5, 0.0, 0.2202], ["Ga", 0.6667, 0.3333, 0.2202], ["Ga", 0.8333, 0.6667, 0.2202], ["Ga", 0.8333, 0.1667, 0.2202], ["N", 0.1667, 0.6667, 0.2338], ["N", 0.3333, 1.0, 0.2338], ["N", 0.1667, 0.1667, 0.2338], ["N", 0.3333, 0.5, 0.2338], ["N", 0.5, 0.8333, 0.2338], ["N", 0.5, 0.3333, 0.2338], ["N", 0.6667, 0.6667, 0.2338], ["N", 0.8333, 1.0, 0.2338], ["N", 0.6667, 0.1667, 0.2338], ["N", 0.8333, 0.5, 0.2338], ["N", 0.0, 0.8333, 0.2338], ["N", 1.0, 0.3333, 0.2338], ["H", 0.3333, 1.0, 0.2554], ["H", 0.1667, 0.1667, 0.2554], ["H", 0.3333, 0.5, 0.2554], ["H", 0.5, 0.8333, 0.2554], ["H", 0.6667, 0.6667, 0.2554], ["H", 0.6667, 0.1667, 0.2554], ["H", 0.8333, 0.5, 0.2554], ["H", 0.0, 0.8333, 0.2554], ["H", 1.0, 0.3333, 0.2554], ["Ti", 0.5294, 0.1765, 0.6547], ["O", 0.4141, 0.1504, 0.9116], ["Ti", 0.7967, 0.5937, 0.8943], ["O", 0.9198, 0.1104, 0.761], ["Ti", 0.8462, 0.3151, 0.658], ["O", 0.3923, 0.8881, 0.7389], ["O", 0.1272, 0.7333, 0.7363], ["Pr", 0.9747, 0.2933, 0.7254], ["O", 0.6707, 0.8351, 0.9619], ["O", 0.2352, 0.575, 0.9157], ["O", 0.6926, 0.2312, 0.6786], ["O", 0.2454, 0.4001, 0.8183], ["Ti", 0.5037, 0.5321, 0.886], ["Ti", 0.8428, 0.8319, 0.9425], ["Ti", 0.2839, 0.6806, 0.741], ["Ti", 0.1423, 0.6705, 0.9334], ["Ti", 0.6639, 0.9695, 0.9404], ["O", 0.1769, 0.354, 0.9588], ["Ti", 0.3852, 0.7267, 0.894], ["O", 0.8748, 0.9439, 0.8648], ["O", 0.9964, 0.4676, 0.6348], ["O", 0.6345, 0.8758, 0.7924], ["O", 0.806, 0.1326, 0.9583], ["O", 0.7466, 0.5161, 0.6852], ["O", 0.9914, 0.9932, 0.959], ["O", 0.4716, 0.4062, 0.7314], ["O", 0.6815, 0.3282, 0.6335], ["O", 0.0544, 0.04, 0.8209], ["O", 0.6974, 0.1288, 0.7836], ["O", 0.1886, 0.1122, 0.672], ["O", 0.634, 0.3361, 0.9607], ["O", 0.0254, 0.6481, 0.9063], ["Ti", 0.3582, 0.0607, 0.8173], ["O", 0.3549, 0.651, 0.9645], ["Ti", 0.3269, 0.2071, 0.8849], ["O", 0.7564, 0.8403, 0.7405], ["O", 0.834, 0.7314, 0.7931], ["O", 0.1851, 0.308, 0.743], ["Ti", 0.4718, 0.2467, 0.7162], ["O", 0.1974, 0.8488, 0.96], ["Pr", 0.6363, 0.606, 0.761], ["O", 0.192, 0.523, 0.7171], ["O", 0.4859, 0.6362, 0.916], ["Ti", 0.7193, 0.3026, 0.7684], ["O", 0.4867, 0.4624, 0.6335], ["O", 0.376, 0.1863, 0.6324], ["O", 0.2505, 0.7075, 0.8678], ["O", 0.0692, 0.611, 0.8252], ["O", 0.9051, 0.9522, 0.6868], ["O", 0.3186, 0.1147, 0.7355], ["Ti", 0.0624, 0.9943, 0.8554], ["Ti", 0.4998, 0.3309, 0.9396], ["O", 0.8644, 0.5377, 0.8659], ["Ti", 0.5217, 0.9607, 0.7048], ["O", 0.9603, 0.4656, 0.6896], ["O", 0.4244, 0.6214, 0.7438], ["O", 0.5037, 0.0295, 0.634], ["Pr", 0.2957, 0.6384, 0.8212], ["Ti", 0.3555, 0.9907, 0.9399], ["O", 0.5063, 0.9946, 0.9592], ["O", 0.3535, 0.152, 0.9609], ["O", 0.4243, 0.369, 0.8602], ["O", 0.9307, 0.2151, 0.6777], ["Ti", 0.7376, 0.9898, 0.7599], ["Pr", 0.7288, 0.7782, 0.8274], ["O", 0.6197, 0.2673, 0.7358], ["O", 0.8229, 0.1639, 0.6323], ["O", 0.3568, 0.3632, 0.9115], ["Ti", 0.9115, 0.5998, 0.7009], ["O", 0.1381, 0.1247, 0.8891], ["Ti", 0.538, 0.7792, 0.6601], ["O", 0.5249, 0.5625, 0.8079], ["Ti", 0.9024, 0.8471, 0.7196], ["Pr", 0.9706, 0.631, 0.7797], ["O", 0.6617, 0.9762, 0.8457], ["Ti", 0.7613, 0.008, 0.8802], ["Ti", 0.3953, 0.389, 0.8205], ["O", 0.4132, 0.7782, 0.6895], ["O", 0.1987, 0.3361, 0.6347], ["Ti", 0.3279, 0.4488, 0.7244], ["O", 0.0569, 0.9366, 0.7403], ["O", 0.3054, 0.4085, 0.6856], ["O", 0.7822, 0.6462, 0.6332], ["O", 0.4661, 0.4594, 0.9619], ["O", 0.6587, 0.9603, 0.6781], ["O", 0.5756, 0.9154, 0.9038], ["O", 0.8089, 0.9655, 0.9191], ["Ti", 0.3396, 0.516, 0.942], ["O", 0.5397, 0.1522, 0.8204], ["O", 0.5952, 0.6646, 0.6744], ["Ti", 0.2406, 0.9251, 0.7454], ["O", 0.9644, 0.9995, 0.6343], ["O", 0.7158, 0.4455, 0.7839], ["O", 0.2879, 0.0809, 0.8532], ["O", 0.3788, 0.6805, 0.6351], ["O", 0.4809, 0.3094, 0.6781], ["O", 0.4425, 0.6405, 0.8648], ["Ti", 0.8343, 0.0342, 0.6593], ["Ti", 0.0556, 0.665, 0.8606], ["O", 0.6258, 0.4615, 0.9108], ["O", 0.6809, 0.6331, 0.8707], ["O", 0.8715, 0.1812, 0.8889], ["O", 0.2178, 0.6331, 0.7753], ["O", 0.6796, 0.046, 0.7296], ["O", 0.8472, 0.6559, 0.7331], ["O", 0.1339, 0.8784, 0.6343], ["O", 0.9922, 0.7806, 0.6874], ["O", 0.4496, 0.0657, 0.6921], ["O", 0.6812, 0.8705, 0.6328], ["Pr", 0.1927, 0.5235, 0.6652], ["O", 0.3974, 0.8969, 0.8157], ["Ti", 0.0577, 0.9404, 0.6601], ["Ti", 0.5886, 0.0049, 0.8134], ["Ti", 0.6441, 0.5444, 0.6569], ["O", 0.8995, 0.4037, 0.7569], ["O", 0.3538, 0.2239, 0.8015], ["O", 0.0448, 0.8201, 0.8546], ["Ti", 0.3125, 0.2863, 0.6563], ["Pr", 0.0191, 0.184, 0.9256], ["O", 0.0371, 0.5483, 0.9606], ["Pr", 0.1371, 0.1233, 0.774], ["O", 0.8763, 0.7701, 0.9103], ["O", 0.8201, 0.69, 0.9638], ["O", 0.232, 0.952, 0.7833], ["O", 0.3184, 0.8434, 0.9166]]}, "definitions": "The barrier for holes is the channel's valence edge less the insulator's, and that for electrons is the insulator's conduction edge less the channel's. By our own rule, the glass's valence edge passes over one filled level for every 20 anions, which in oxides usually puts it 0.2 to 0.7 eV under the highest, and with nitrogen can put it further. Its conduction edge passes over up to as many empty levels that are spread over fewer than ten atoms.", "run_times": ["r²SCAN and HSE06 on the channel's crystal in our DFT code (4 atoms): 11 s on 16 vCPUs (Intel Xeon).", "melt, quench and vibrations of the glass with PET-MAD, 6 runs (116 atoms): 2,429 to 2,901 s each on 4 vCPUs (AMD EPYC).", "r²SCAN relaxation of the glass in our DFT code, 6 runs (116 atoms): 364 to 1,298 s each on 16 vCPUs (Intel Xeon).", "levels of the glass in our DFT code, once with HSE06 and twice with dielectric-dependent PBE0, 6 runs (116 atoms): 643 to 965 s each on 16 vCPUs (Intel Xeon).", "melt and quench of the insulator on the channel with PET-MAD, 10 runs (293 atoms): 763 to 1,952 s each on 16 vCPUs (AMD EPYC, Intel Xeon).", "r²SCAN relaxation of the stack in our DFT code, 10 runs (383 atoms): 670 to 1,276 s each on 16 vCPUs (Intel Xeon)."]}